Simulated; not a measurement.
{"formula": "La4Ge2Sb", "space_group": "I-42d", "property": "magnetic ground state among collinear orders", "method": {"name": "r²SCAN", "program": "dft", "known_error": "On metals with no moment on V to Ni or in an f shell in our tests, it told rightly whether a magnet has a net moment or is an antiferromagnet in 4 of 7, gave moments to 7 of 18 that have no magnetic order, and made weak magnets' moments several times too large. Its competing phases and elements may have used any of our builds. Put on one zero, their energies agreed within 0.13 meV per atom in nine of ten, but about one magnetic run in fifty ended in another state."}, "notes": ["The moments are spins alone, and a site's is that within a sphere whose radius is about 0.4 of its atom's shortest bond.", "The values with spin–orbit coupling rest on a further run, with no atom moved and the spins started along c. All the others leave it out.", "The polarisation is averaged over about 0.1 eV."], "caution": "Some of these results are doubtful; see the notes after them.", "structure": {"cell": {"a": 9.552, "c": 9.432}, "sites": [["La", "16e", 0.0675, 0.1762, 0.3155], ["Ge", "8d", 0.3704, 0.25, 0.125], ["Sb", "4a", 0, 0, 0]], "relaxed_in": "r²SCAN", "starting_structure": "a calculated one from the Alexandria database"}, "values": {"magnetic_order": "ferromagnetic", "kind_of_order_is_decided_in_this_method": false, "net_moment_μB_per_formula_unit": 0.56, "magnetisation_T": 0.03, "site_moments_μB": {"La": 0.05}, "spin_polarisation_at_fermi_level_percent": 21, "with_spin_orbit": {"net_spin_moment_μB_per_formula_unit": 0.45}, "without_it_on_the_same_k_points": {"net_spin_moment_μB_per_formula_unit": 0.45}, "list_of_orders": [{"order": "parallel spins", "energy_meV_per_magnetic_atom": 0}, {"order": "no moments", "energy_meV_per_magnetic_atom": 1.0}]}, "ground_state": {"method": "r²SCAN", "program": "dft", "energy_above_hull_meV_per_atom": 8}, "notes_on_the_results": {"notes": ["By their coarse meshes of k-points, the list's energies can be several meV off.", "The magnetic order is undecided, since the lowest states are too close to rank with confidence. One of them has no moments, and the values are for another. DFT often gives a metal weak moments that the real one lacks, so this one's may not be real.", "This is the lowest state found from seven collinear starts. The list's distances and energies, per La, are from rougher runs with fewer k-points, on the structure relaxed from parallel spins. With the full k-points, and relaxed only where that promised a gain, the best other state lies 0.8 meV per La higher."]}}